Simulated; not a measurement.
{"formula": "Hf2S", "space_group": "P6_3/mmc", "property": "vacancy", "of": {"defect": "Hf vacancy", "charge": 0}, "method": {"name": "r²SCAN supercell, relaxed in a fixed cell", "program": "dft", "known_error": "In 25 pure metals the vacancy's energy was 0.3 eV from the measured one on average and up to 1.1 eV off; no alloy or metallic compound was checked, and of magnetic compounds only two oxides, whose O vacancies were 0.3 and 0.9 eV too high."}, "notes": ["It is in a supercell of 54 atoms that repeats every 10.1 Å.", "Its cell was run without spin, so no moment was looked for.", "In the compound the chemical potential of Hf is at most its element's, and wherever it is lower, the vacancy costs less by as much.", "The values leave out spin–orbit coupling."], "values": {"formation_energy_with_its_atom_put_in_its_element_eV": 2.7, "the_same_with_no_atom_moved_eV": 2.93, "element_as": "hcp Hf (space group P6_3/mmc)", "change_of_net_moment_muB": null}, "structure": {"cell": {"a": 3.381, "c": 11.74}, "sites": [["Hf", "4f", "1/3", "2/3", 0.1005], ["S", "2b", 0, 0, 0.25]], "relaxed_in": "r²SCAN", "starting_structure": "a calculated one from the Materials Project"}, "ground_state": {"method": "r²SCAN", "program": "dft", "energy_above_hull_meV_per_atom": 0, "magnetic_order": "none"}, "notes_on_the_results": {"notes": ["Relaxing moves the nearest atoms: 3 S by 0.03 Å outwards on average; 3 Hf by 0.06 Å inwards on average.", "A learned potential (PET-OMat) gave DFT its first guess, and found no other low minimum by pushing the atoms around this vacancy."]}, "run_times": {"this_property": ["The learned potential PET-OMat, relaxations of a supercell with a vacancy (53 atoms, 1 defect position): 28 s on 16 vCPUs (AMD EPYC).", "r²SCAN relaxation in a fixed cell, 2 runs (3×3×3 k-mesh): 72 s (54 atoms, 4 steps) and 94 s (53 atoms, 6 steps) on 16 vCPUs (AMD EPYC).", "r²SCAN single point, 2 runs (6 atoms): 4 s (243 k-points) and 10 s (1,620 k-points) on 4 vCPUs (AMD EPYC).", "r²SCAN single point, 2 runs (53 atoms): 43 s (3×3×3 k-mesh) and 4.3 min (180 k-points) on 16 vCPUs (AMD EPYC).", "Together these used 2.2 vCPU-hours.", "Its runs, timed or not, include those on the perfect crystal, but not any shared ones behind its element's energy."]}}